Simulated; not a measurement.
{"formula": "Sr(ClO3)2", "space_group": "Fdd2", "property": "infrared spectrum", "method": {"name": "r²SCAN, from the harmonic vibrations at Γ and the Born charges", "program": "dft", "known_error": "In our tests of r²SCAN on 200 measured infrared and Raman lines of 41 crystals, half of the frequencies were within 1.6% and nine in ten within 7%, soft ones worst, but no intensity was compared with a measurement."}, "notes": ["By symmetry, the optical modes are 13A2, seen in Raman spectra alone; and 12A1 + 13B1 + 13B2, seen in both Raman and infrared spectra.", "Only a few kinds of bond are examined in naming a mode's motion, so it may also stretch others.", "The lines are at their harmonic, transverse frequencies, and a negative one is imaginary. Stability away from Γ wasn't calculated. Intensities are areas, averaged over directions and for a mole of the formula as it's written. A relative one has the largest as 100, and is null where symmetry forbids the line. Brackets give the direction of the field that is absorbed. Only the main shares of the kinetic energy are given.", "The remaining notes are on the crystal's structure and ground state.", "The gap in r²SCAN is typically 20 to 30% too narrow, by our tests."], "caution": "Some of these results are doubtful; see the notes after them.", "values": {"infrared_active_lines": 38, "strongest_line_cm-1": 900, "its_intensity_km_per_mol": 914, "total_intensity_km_per_mol": 3818, "highest_polar_longitudinal_frequency_cm-1": 1083, "lines": [{"frequency_cm-1": -13, "symmetry": "B1 (∥ a)", "relative_intensity": 4, "raman_active": true, "kinetic_energy": "O 52%, Sr 38%"}, {"frequency_cm-1": 28, "symmetry": "B2 (∥ b)", "relative_intensity": 0, "raman_active": true, "kinetic_energy": "O 90%", "motion": "turns ClO₃ groups"}, {"frequency_cm-1": 50, "symmetry": "B1 (∥ a)", "relative_intensity": 0, "raman_active": true, "kinetic_energy": "O 73%, Cl 18%", "motion": "turns ClO₃ groups"}, {"frequency_cm-1": 69, "symmetry": "A2", "relative_intensity": null, "raman_active": true, "kinetic_energy": "O 44%, Cl 36%, Sr 20%", "motion": "shifts ClO₃ groups"}, {"frequency_cm-1": 84, "symmetry": "A1 (∥ c)", "relative_intensity": 1, "raman_active": true, "kinetic_energy": "O 59%, Cl 29%", "motion": "shifts ClO₃ groups"}, {"frequency_cm-1": 85, "symmetry": "A2", "relative_intensity": null, "raman_active": true, "kinetic_energy": "O 66%, Cl 33%", "motion": "shifts ClO₃ groups"}, {"frequency_cm-1": 86, "symmetry": "B2 (∥ b)", "relative_intensity": 0, "raman_active": true, "kinetic_energy": "Sr 67%, O 24%"}, {"frequency_cm-1": 109, "symmetry": "A1 (∥ c)", "relative_intensity": 0, "raman_active": true, "kinetic_energy": "O 84%"}, {"frequency_cm-1": 109, "symmetry": "B2 (∥ b)", "relative_intensity": 8, "raman_active": true, "kinetic_energy": "Sr 48%, O 38%"}, {"frequency_cm-1": 122, "symmetry": "B1 (∥ a)", "relative_intensity": 3, "raman_active": true, "kinetic_energy": "O 52%, Cl 30%, Sr 18%"}, {"frequency_cm-1": 125, "symmetry": "A2", "relative_intensity": null, "raman_active": true, "kinetic_energy": "O 87%", "motion": "turns ClO₃ groups"}, {"frequency_cm-1": 128, "symmetry": "A1 (∥ c)", "relative_intensity": 2, "raman_active": true, "kinetic_energy": "O 78%", "motion": "turns ClO₃ groups"}, {"frequency_cm-1": 131, "symmetry": "B2 (∥ b)", "relative_intensity": 0, "raman_active": true, "kinetic_energy": "O 87%", "motion": "turns ClO₃ groups"}, {"frequency_cm-1": 134, "symmetry": "A2", "relative_intensity": null, "raman_active": true, "kinetic_energy": "Sr 63%, O 24%"}, {"frequency_cm-1": 136, "symmetry": "B1 (∥ a)", "relative_intensity": 4, "raman_active": true, "kinetic_energy": "Sr 58%, O 39%"}, {"frequency_cm-1": 141, "symmetry": "A1 (∥ c)", "relative_intensity": 2, "raman_active": true, "kinetic_energy": "O 76%, Cl 19%", "motion": "turns ClO₃ groups"}, {"frequency_cm-1": 143, "symmetry": "B1 (∥ a)", "relative_intensity": 3, "raman_active": true, "kinetic_energy": "O 75%, Sr 15%"}, {"frequency_cm-1": 143, "symmetry": "A2", "relative_intensity": null, "raman_active": true, "kinetic_energy": "O 63%, Cl 28%", "motion": "shifts ClO₃ groups"}, {"frequency_cm-1": 145, "symmetry": "B2 (∥ b)", "relative_intensity": 2, "raman_active": true, "kinetic_energy": "O 58%, Cl 23%, Sr 19%", "motion": "turns ClO₃ groups"}, {"frequency_cm-1": 160, "symmetry": "B2 (∥ b)", "relative_intensity": 2, "raman_active": true, "kinetic_energy": "O 57%, Cl 36%", "motion": "shifts ClO₃ groups"}, {"frequency_cm-1": 162, "symmetry": "A2", "relative_intensity": null, "raman_active": true, "kinetic_energy": "O 89%", "motion": "turns ClO₃ groups"}, {"frequency_cm-1": 162, "symmetry": "A1 (∥ c)", "relative_intensity": 5, "raman_active": true, "kinetic_energy": "O 62%, Cl 21%, Sr 17%", "motion": "turns ClO₃ groups"}, {"frequency_cm-1": 171, "symmetry": "B1 (∥ a)", "relative_intensity": 0, "raman_active": true, "kinetic_energy": "O 69%, Cl 28%"}, {"frequency_cm-1": 181, "symmetry": "A2", "relative_intensity": null, "raman_active": true, "kinetic_energy": "O 87%", "motion": "turns ClO₃ groups"}, {"frequency_cm-1": 183, "symmetry": "B1 (∥ a)", "relative_intensity": 4, "raman_active": true, "kinetic_energy": "O 65%, Sr 23%"}, {"frequency_cm-1": 198, "symmetry": "A1 (∥ c)", "relative_intensity": 7, "raman_active": true, "kinetic_energy": "O 64%, Sr 18%, Cl 17%"}, {"frequency_cm-1": 205, "symmetry": "B2 (∥ b)", "relative_intensity": 5, "raman_active": true, "kinetic_energy": "O 68%, Sr 19%"}, {"frequency_cm-1": 470, "symmetry": "B1 (∥ a)", "relative_intensity": 0, "raman_active": true, "kinetic_energy": "O 85%", "motion": "bends ClO₃ groups"}, {"frequency_cm-1": 470, "symmetry": "B2 (∥ b)", "relative_intensity": 2, "raman_active": true, "kinetic_energy": "O 86%", "motion": "bends ClO₃ groups"}, {"frequency_cm-1": 475, "symmetry": "A1 (∥ c)", "relative_intensity": 0, "raman_active": true, "kinetic_energy": "O 87%", "motion": "bends ClO₃ groups"}, {"frequency_cm-1": 477, "symmetry": "A2", "relative_intensity": null, "raman_active": true, "kinetic_energy": "O 85%", "motion": "bends ClO₃ groups"}, {"frequency_cm-1": 505, "symmetry": "A1 (∥ c)", "relative_intensity": 5, "raman_active": true, "kinetic_energy": "O 85%", "motion": "bends ClO₃ groups"}, {"frequency_cm-1": 511, "symmetry": "A2", "relative_intensity": null, "raman_active": true, "kinetic_energy": "O 83%, Cl 17%", "motion": "bends ClO₃ groups"}, {"frequency_cm-1": 512, "symmetry": "B2 (∥ b)", "relative_intensity": 0, "raman_active": true, "kinetic_energy": "O 88%", "motion": "bends ClO₃ groups"}, {"frequency_cm-1": 513, "symmetry": "B1 (∥ a)", "relative_intensity": 4, "raman_active": true, "kinetic_energy": "O 87%", "motion": "bends ClO₃ groups"}, {"frequency_cm-1": 614, "symmetry": "A1 (∥ c)", "relative_intensity": 6, "raman_active": true, "kinetic_energy": "O 66%, Cl 34%", "motion": "bends ClO₃ groups"}, {"frequency_cm-1": 618, "symmetry": "A2", "relative_intensity": null, "raman_active": true, "kinetic_energy": "O 68%, Cl 32%", "motion": "bends ClO₃ groups"}, {"frequency_cm-1": 621, "symmetry": "B1 (∥ a)", "relative_intensity": 5, "raman_active": true, "kinetic_energy": "O 67%, Cl 33%", "motion": "bends ClO₃ groups"}, {"frequency_cm-1": 621, "symmetry": "B2 (∥ b)", "relative_intensity": 3, "raman_active": true, "kinetic_energy": "O 68%, Cl 32%", "motion": "bends ClO₃ groups"}, {"frequency_cm-1": 893, "symmetry": "A1 (∥ c)", "relative_intensity": 3, "raman_active": true, "kinetic_energy": "O 63%, Cl 37%", "motion": "stretches Cl–O antisymmetrically"}, {"frequency_cm-1": 900, "symmetry": "B2 (∥ b)", "relative_intensity": 100, "raman_active": true, "kinetic_energy": "O 62%, Cl 38%", "motion": "stretches Cl–O antisymmetrically"}, {"frequency_cm-1": 901, "symmetry": "A2", "relative_intensity": null, "raman_active": true, "kinetic_energy": "O 68%, Cl 32%", "motion": "stretches Cl–O"}, {"frequency_cm-1": 914, "symmetry": "B1 (∥ a)", "relative_intensity": 52, "raman_active": true, "kinetic_energy": "O 68%, Cl 32%", "motion": "stretches Cl–O"}, {"frequency_cm-1": 956, "symmetry": "B2 (∥ b)", "relative_intensity": 36, "raman_active": true, "kinetic_energy": "O 73%, Cl 27%", "motion": "stretches Cl–O"}, {"frequency_cm-1": 958, "symmetry": "A1 (∥ c)", "relative_intensity": 1, "raman_active": true, "kinetic_energy": "O 74%, Cl 26%", "motion": "stretches Cl–O"}, {"frequency_cm-1": 969, "symmetry": "A2", "relative_intensity": null, "raman_active": true, "kinetic_energy": "O 69%, Cl 31%", "motion": "stretches Cl–O"}, {"frequency_cm-1": 970, "symmetry": "B1 (∥ a)", "relative_intensity": 3, "raman_active": true, "kinetic_energy": "O 65%, Cl 35%", "motion": "stretches Cl–O antisymmetrically"}, {"frequency_cm-1": 1026, "symmetry": "B2 (∥ b)", "relative_intensity": 0, "raman_active": true, "kinetic_energy": "O 64%, Cl 36%", "motion": "stretches Cl–O antisymmetrically"}, {"frequency_cm-1": 1026, "symmetry": "A1 (∥ c)", "relative_intensity": 83, "raman_active": true, "kinetic_energy": "O 65%, Cl 35%", "motion": "stretches Cl–O antisymmetrically"}, {"frequency_cm-1": 1032, "symmetry": "A2", "relative_intensity": null, "raman_active": true, "kinetic_energy": "O 66%, Cl 34%", "motion": "stretches Cl–O antisymmetrically"}, {"frequency_cm-1": 1033, "symmetry": "B1 (∥ a)", "relative_intensity": 60, "raman_active": true, "kinetic_energy": "O 65%, Cl 35%", "motion": "stretches Cl–O"}]}, "structure": {"cell": {"a": 11.528, "b": 12.619, "c": 7.466}, "sites": [["Sr", "8a", 0, 0, 0], ["Cl", "16b", 0.0533, 0.2309, 0.6862], ["O", "16b", 0.0116, 0.368, 0.231], ["O", "16b", 0.0407, 0.1927, 0.1297], ["O", "16b", 0.1224, 0.2088, 0.5243]], "relaxed_in": "r²SCAN", "starting_structure": "a calculated one from the Materials Project"}, "ground_state": {"method": "r²SCAN", "program": "dft", "energy_above_hull_meV_per_atom": 115, "magnetic_order": "none"}, "notes_on_the_results": {"notes": ["The second strongest line, at 1026 cm⁻¹, is 83% as strong as the strongest, so a small error could make them change places.", "The Born charges, as means over directions and each element's atoms, are 2.77 for Sr, 2.41 for Cl and −1.26 for O. A line's dipole needn't follow from the mean Born charges, since their principal values run from 1.20 to 3.14 for Cl and from −2.46 to −0.53 for O.", "The lowest vibration at Γ, at 13i cm⁻¹, is too near zero to tell whether the crystal would distort."]}, "run_times": {"this_property": ["r²SCAN DFPT Γ-point phonons, permittivity and Born charges with their ground state (18 atoms, 32 k-points, further k-points of its own for the field's response): 71 s on 16 vCPUs (Intel Xeon)."]}}